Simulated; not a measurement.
{"formula": "CsReO2F4", "space_group": "P-42_1m", "property": "orbital make-up of the electronic states", "method": {"name": "r²SCAN+rVV10, with Löwdin's projections of the states", "program": "our DFT code", "known_error": "In our tests on 61 crystals, our DFT code and VASP agreed within 0.05 eV on a centre and 1 point on a share nine times in ten, but another choice of orbitals often changes a share by 10 to 60% of itself, and typically moves a centre by 0.1 eV, or by 0.3 for an early metal's d and 0.7 for a metal's p."}, "notes": ["Our DFT code projects the states on free atoms' orbitals, made orthogonal by Löwdin's method, and our own script averages over energy, so counts and shares are approximate.", "A shell's centre is the mean energy of the middle 80% of its filled states, over all its element's atoms, and its marks are the means around their 10% and 90% points. Its count includes its share of the bonds, so a formally empty shell has one too.", "What a shell has below the lowest energy that is counted, as in the 2s bands of N, O and F, is left out, so its count can be short.", "Energies are from the valence-band top, and states are counted down to −12 eV, or −17 for Cs 5p. A shell may have gaps between its marks, so its centre is a mean and needn't be a level. Weight in a distant band can pull a mark far out, and the centre too.", "The shares of the highest filled and the lowest empty state are means over any states that are degenerate with them. Those within 0.3 eV can differ, since a flatter band nearby can outweigh that state.", "The rest of the states lies in shells that aren't named, such as most elements' outer s, or in no orbital, as between the atoms. Most metals' empty p shells aren't projected on, so their neighbours' counts and shares take in part of that weight.", "The empty d shell of Cs isn't projected on, so the other atoms' shares take in part of that weight.", "These states are calculated without spin–orbit coupling, which would split Cs 5p and Re 5d.", "The remaining notes are on the crystal's structure and ground state.", "The gap of a halide in r²SCAN+rVV10 is typically 25 to 35% too narrow, by our tests.", "With spin–orbit coupling a gap in r²SCAN+rVV10 is usually too narrow, so it needn't be nearer the real one than the gap without."], "caution": "The crystal's structure or ground state is in some doubt; see the notes after the results.", "values": {"filled_shells": {"Cs 5p": {"electrons_per_atom": 6.0, "centre_eV": -4.3, "lower_mark_eV": -5.1, "upper_mark_eV": -3.1}, "Re 5d": {"electrons_per_atom": 3.7, "centre_eV": -4.48, "lower_mark_eV": -5.3, "upper_mark_eV": -2.8}, "O 2p": {"electrons_per_atom": 4.5, "centre_eV": -1.76, "lower_mark_eV": -4.5, "upper_mark_eV": -0.1}, "F 2p": {"electrons_per_atom": 5.6, "centre_eV": -2.24, "lower_mark_eV": -4.9, "upper_mark_eV": -0.9}}, "shares_within_0.3_eV_of_the_valence_band_top_percent": {"O 2p": 73, "F 2p": 26, "the rest": 1}, "shares_within_0.3_eV_of_the_conduction_band_bottom_percent": {"Re 5d": 54, "O 2p": 28, "F 2p": 15, "the rest": 4}, "shares_of_the_highest_filled_state_percent": {"O 2p": 73, "F 2p": 26, "the rest": 1}, "shares_of_the_lowest_empty_state_percent": {"Re 5d": 54, "O 2p": 25, "F 2p": 17, "the rest": 4}}, "structure": {"cell": {"a": 6.519, "c": 8.426}, "sites": [["Cs", "2c", 0, 0.5, 0.1951], ["Re", "2c", 0, 0.5, 0.6956], ["O", "4e", 0.1428, 0.6428, 0.5682], ["F", "4e", 0.1368, 0.6368, 0.8753], ["F", "4e", 0.3001, 0.8001, 0.2696]], "relaxed_in": "r²SCAN+rVV10", "starting_structure": "a calculated one, made by putting other elements into a structure from the Materials Project or the Crystallography Open Database and relaxing it with the learned potential PET-OMat"}, "ground_state": {"method": "r²SCAN+rVV10", "program": "our DFT code", "energy_above_hull_meV_per_atom": 55, "magnetic_order": "none"}, "notes_on_the_results": {"notes": ["The highest energy at which Cs 5p holds most of the states is −4.26 eV, with no empty range between that and the next filled states.", "The remaining notes are on the crystal's structure and ground state.", "The crystal's relaxation moved far from the starting structure.", "The crystal's strongest bonds, judged by their lengths, formed layers before its relaxation, and now form a three-dimensional network.", "The crystal lies 55 meV per atom above another structure of this formula, one built by analogy with a form of CsReO₂Cl₄, in space group P2_1/c."]}, "run_times": {"this_property": ["Our DFT code, r²SCAN+rVV10 single point with density of states (16 atoms, 48 k-points, 567-point k-mesh for the density of states): 36 s on 16 vCPUs (AMD EPYC)."]}}